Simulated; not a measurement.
{"formula": "Na5OsO6", "space_group": "C2/m", "property": "infrared spectrum", "method": {"name": "PBEsol+U (U = 2.5 eV on Os), from the harmonic vibrations at Γ and the Born charges", "program": "dft", "known_error": "In our tests of r²SCAN on 200 measured infrared and Raman lines of 41 crystals, half of the frequencies were within 1.6% and nine in ten within 7%, soft ones worst, but no intensity was compared with a measurement; none of those tests was on a magnet or was in PBEsol+U."}, "notes": ["By symmetry, the optical modes are 7Ag + 8Bg, seen in Raman spectra alone; and 7Au + 11Bu, seen in infrared spectra alone.", "Only a few kinds of bond are examined in naming a mode's motion, so it may also stretch others.", "The lines are at their harmonic, transverse frequencies. Stability away from Γ wasn't calculated. Intensities are areas, averaged over directions and for a mole of the formula as it's written. A relative one has the largest as 100, and is null where symmetry forbids the line. Brackets give the direction of the field that is absorbed. Only the main shares of the kinetic energy are given.", "The values leave out spin–orbit coupling.", "The remaining notes are on the crystal's structure and ground state.", "The magnetic orders were compared without spin–orbit coupling, which is strong on Os, and can change which is lowest.", "r²SCAN can choose the wrong magnetic order, or give one to a crystal that really has none."], "caution": "Some of these results are doubtful; see the notes after them.", "values": {"infrared_active_lines": 18, "strongest_line_cm-1": null}, "structure": {"cell": {"a": 5.637, "b": 9.681, "c": 5.546, "beta": 110.55}, "sites": [["Na", "2a", 0, 0, 0], ["Na", "4g", 0, 0.3234, 0], ["Na", "4h", 0, 0.1676, 0.5], ["Os", "2d", 0, 0.5, 0.5], ["O", "4i", 0.2998, 0, 0.7033], ["O", "8j", 0.2116, 0.3595, 0.717]], "relaxed_in": "r²SCAN", "starting_structure": "a calculated one from the Materials Project"}, "ground_state": {"method": "r²SCAN", "program": "dft", "energy_above_hull_meV_per_atom": 0, "magnetic_order": "antiferromagnetic"}, "notes_on_the_results": {"notes": ["In r²SCAN the gap is under 0.3 eV, so the crystal was relaxed again in PBEsol+U, with a U of 2.5 eV on Os. These results are for that crystal, and the structure that is given is the one from which it began. The new cell is 1.0% larger, and its gap on the k-mesh is 0.30 eV. In PBEsol+U the gap is only 0.28 eV, under the 0.3 eV that we ask of an infrared spectrum. So the spectrum's numbers are only as calculated, and none but the number of lines counts as a value.", "The second strongest line, at 534 cm⁻¹, is 98% as strong as the strongest, so a small error could make them change places.", "The Born charges, as means over directions and each element's atoms, are 1.10 for Na, 6.30 for Os and −1.96 for O. A line's dipole needn't follow from the mean Born charges, since their principal values run from 0.47 to 1.53 for Na and from −3.49 to −0.89 for O.", "The remaining notes are on the crystal's structure and ground state.", "Without a U, the gap in r²SCAN of a compound with moments on an open d shell can be several times too narrow."]}, "run_times": {"this_property": ["PBEsol+U single point, 4 runs (24 atoms, spin-polarised): from 11 s (24 k-points, light settings) to 15 s (32 k-points) on 4 vCPUs (AMD EPYC), summing to 50 s.", "PBEsol+U single point, 2 runs (24 atoms, spin-polarised): 13 s (144 k-points) and 15 s (192 k-points) on 16 vCPUs (AMD EPYC).", "PBEsol+U search for the lowest filling of the orbitals, 2 runs (24 atoms, 12 k-points, spin-polarised, light settings): 6 to 49 s each on 4 vCPUs (AMD EPYC).", "PBEsol+U relaxation (24 atoms, 75 k-points, spin-polarised, 6 steps): 16 s on 16 vCPUs (AMD EPYC).", "PBEsol+U single point with band energies, 2 runs (24 atoms, 144 k-points, spin-polarised): 18 s (bands at 47 k-points) and 35 s (bands at 164 k-points) on 16 vCPUs (AMD EPYC).", "PBEsol+U DFPT Γ-point phonons, permittivity and Born charges with their ground state (24 atoms, 144 k-points, further k-points of its own for the field's response, spin-polarised): 4.8 min on 16 vCPUs (AMD EPYC).", "Together these used 1.8 vCPU-hours."]}}